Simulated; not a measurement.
{"formula": "FeGeO3", "space_group": "C2/c", "property": "magnetic ordering temperature, exchange couplings and magnons", "method": {"name": "r²SCAN+U (U = 2.5 eV on Fe) fit to collinear orders' energies, with a classical Monte Carlo", "program": "The DFT code and UppASD 6.0.2", "known_error": "On oxides and fluorides with a U it was mostly too low, and came within a quarter of the measured ordering temperature for 7 of 9 in our first test but only 1 of 11 in a second, where it gave 0.1 to 2 times the measured one, and it was far too high for a ferromagnetic iodide."}, "notes": ["The couplings are from the energies of collinear orders, with the relaxed crystal held. 26 runs were made, in cells of up to 40 atoms. The k-meshes have 24 to 48 points.", "The magnons are from linear spin-wave theory without anisotropy.", "The Curie–Weiss temperature is much rougher than an ordering temperature, and can have the wrong sign where couplings compete.", "A coupling's neighbours are the number of such pairs that an atom of its first site has, on average.", "With the same couplings, quantum spins S would have mean-field and Curie–Weiss temperatures (S + 1)/S times as large as these classical ones.", "With a U the couplings and magnons may still be too strong. Classical spins order too low, which can hide that in the temperature.", "An element's sites are numbered as they come in the structure.", "The remaining notes are on the crystal's structure and ground state.", "In our tests on oxides, the gap in r²SCAN with a U missed measured ones by 0.5 eV on average, and was about as often too wide as too narrow.", "r²SCAN+U can choose the wrong magnetic order, or give one to a crystal that really has none."], "caution": "Some of these results are doubtful; see the notes after them.", "values": {"neel_temperature_K": 27, "mean_field_temperature_K": 46, "curie_weiss_temperature_K": 17, "model_keeps_the_order": true, "magnon_bandwidth_meV": 12, "fastest_magnon_speed_km_per_s": 1.1, "slowest_magnon_speed_km_per_s": 0.36, "mean_spins_with_what_they_induce_μB": {"Fe1": 4.0, "Fe2": 4.0}, "chief_couplings": [{"pair": "Fe1–Fe2", "distance_Å": 3.08, "neighbours": 2, "spins": "parallel", "J_meV": 2.21}, {"pair": "Fe1–Fe2", "distance_Å": 3.32, "neighbours": 1, "spins": "parallel", "J_meV": 0.16}, {"pair": "Fe1–Fe2", "distance_Å": 5.86, "neighbours": 2, "spins": "opposed", "J_meV": -0.91}, {"pair": "Fe1–Fe2", "distance_Å": 5.86, "neighbours": 1, "spins": "parallel", "J_meV": -0.61}, {"pair": "Fe1–Fe2", "distance_Å": 6.18, "neighbours": 2, "spins": "parallel", "J_meV": -0.22}, {"pair": "Fe1–Fe1", "distance_Å": 3.1, "neighbours": 2, "spins": "parallel", "J_meV": 3.84}, {"pair": "Fe1–Fe1", "distance_Å": 5.84, "neighbours": 2, "spins": "opposed", "J_meV": -0.9}, {"pair": "Fe2–Fe2", "distance_Å": 5.08, "neighbours": 2, "spins": "opposed", "J_meV": 0.16}, {"pair": "Fe2–Fe2", "distance_Å": 6.02, "neighbours": 2, "spins": "opposed", "J_meV": -0.47}]}, "measured": ["The measured magnetic order is antiferromagnetic, at 4 K, by neutron diffraction, on a powder (Redhammer et al., American Mineralogist, 2012).", "The measured Néel temperature is about 45 K, by neutron diffraction, on a powder (Redhammer et al., American Mineralogist, 2012).", "A real order can be non-collinear, or repeat over a longer distance than any of the few arrangements that are calculated.", "Measured: Néel temperature 51 K (clinopyroxene, upper transition; second antiferromagnetic transition at 14 K, magnetic susceptibility)."], "structure": {"cell": {"a": 9.822, "b": 9.163, "c": 5.212, "beta": 101.8}, "sites": [["Fe", "4e", 0, 0.0915, 0.25], ["Fe", "4e", 0, 0.7296, 0.25], ["Ge", "8f", 0.1993, 0.4078, 0.2834], ["O", "8f", 0.1159, 0.2596, 0.1186], ["O", "8f", 0.1195, 0.09, 0.6415], ["O", "8f", 0.1412, 0.4346, 0.5851]], "relaxed_in": "r²SCAN+U (U = 2.5 eV on Fe)", "starting_structure": "a measured one from the Crystallography Open Database"}, "ground_state": {"method": "r²SCAN+U", "program": "dft", "energy_above_hull_meV_per_atom": 8, "magnetic_order": "antiferromagnetic"}, "notes_on_the_results": {"notes": ["They are fitted to E = −Σ J e·e over pairs of unit vectors, so a positive J favours parallel spins. There are 16 couplings, out to 6.7 Å, which take in those of longer bonds. Of the couplings, 7 are too small to tell from none, and taken as none. The fit misses the energies by 0.11 meV per spin, where those energies span 11 meV per spin. So large a misfit could hide weak couplings that matter, so the results are rough.", "All of one atom's couplings add up to: Fe1 +14.8, Fe2 +5.98 meV. In such a sum each counts as positive where it favours this order. In the model, parallel spins lie 3.0 meV per spin above this order, with the structure held.", "In the model this order is stable against every small turn, so no spiral, canting or other order lies lower."]}, "run_times": {"this_property": ["r²SCAN+U single point, 20 runs (40 atoms, 24 k-points, spin-polarised): 20 to 93 s each on 16 vCPUs (AMD EPYC), summing to 13 min.", "r²SCAN+U single point, 6 runs (20 atoms, 48 k-points, spin-polarised): 49 s to 2.2 min each on 4 vCPUs, summing to 8.2 min.", "UppASD, classical Heisenberg Monte Carlo temperature scan with the model's ground state and spin waves (8 spins and 48 couplings per cell, supercells of some thousands of spins): 31 s on 16 vCPUs (AMD EPYC).", "Together these used 4.2 vCPU-hours."]}}